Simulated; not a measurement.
{"formula": "BaSrSb2", "space_group": "P-62m", "property": "Mössbauer parameters", "of": {"nucleus": "121Sb"}, "method": {"name": "r²SCAN+rVV10", "program": "dft", "known_error": "In our tests its isomer shifts missed 16 measured ones by 0.5 mm/s on average, and its quadrupole couplings missed 83 measured ones of various elements, three of them Sb's, by 10% in the median."}, "notes": ["The parameters are for atoms at rest. Velocities are for the γ ray of 37.13 keV. The coupling is eQVzz, for the ground level's tabulated quadrupole moment Q of −543 mb (Stone, IAEA, INDC(NDS)-0833, 2021). A site's number counts its element's sites in the structure's order.", "The isomer shift is against InSb, from the density at the nucleus by a straight line that is fitted to the measured shifts of 16 sites. In our tests that line put InSb itself at +0.47 mm/s, and not at zero. How well it ranks similar crystals hasn't been tested.", "Spin–orbit coupling is left out, which can move the gradients at and beside Sb. In our tests it moved some heavy elements' by next to nothing, and Bi's in Bi₂Se₃ by over half.", "The remaining notes are on the crystal's structure and ground state.", "With spin–orbit coupling a gap in r²SCAN+rVV10 is usually too narrow, so it needn't be nearer the real one than the gap without."], "caution": "The crystal's structure or ground state is in some doubt; see the notes after the results.", "structure": {"cell": {"a": 9.018, "c": 6.819}, "sites": [["Ba", "3f", 0.3526, 0, 0], ["Sr", "3g", 0.6843, 0, 0.5], ["Sb", "2e", 0, 0, 0.2154], ["Sb", "4h", "1/3", "2/3", 0.2887]], "relaxed_in": "r²SCAN+rVV10", "starting_structure": "a calculated one from the Open Quantum Materials Database"}, "values": {"sites": {"Sb1": {"isomer_shift_mm_per_s": 0.51, "quadrupole_coupling_mm_per_s": -21.07, "Vzz_1e21_V_per_m2": 48.1, "asymmetry": 0, "Vzz_axis": "along c (towards a neighbouring Sb)"}, "Sb2": {"isomer_shift_mm_per_s": 0.53, "quadrupole_coupling_mm_per_s": -19.96, "Vzz_1e21_V_per_m2": 45.5, "asymmetry": 0, "Vzz_axis": "along c (towards a neighbouring Sb)"}}, "mean_isomer_shift_mm_per_s": 0.52}, "ground_state": {"method": "r²SCAN+rVV10", "program": "dft", "energy_above_hull_meV_per_atom": 14, "magnetic_order": "none"}, "notes_on_the_results": {"notes": ["By Löwdin's projections, Sb1's valence shell holds 1.55 s and 3.81 p electrons, of which the p orbital along the axis of Vzz holds 0.92 electrons, and the two across it 1.44 each on average; Sb2's valence shell holds 1.54 s and 3.81 p electrons, of which the p orbital along the axis of Vzz holds 0.92 electrons, and the two across it 1.45 each on average. These counts move charge from anions to cations, so they compare only between sites with like neighbours, and to about 0.03 electron. In our tests such counts followed large changes of a gradient, but not always those of about 10%. In a few test crystals an s electron was worth about −19 mm/s of shift, and a p electron +1.", "The remaining notes are on the crystal's structure and ground state.", "In r²SCAN+rVV10, a gap as narrow as this crystal's is often half the real one, or less."]}, "run_times": {"this_property": ["r²SCAN+rVV10 single point with electric field gradients (12 atoms, 96 k-points): 36 s on 4 vCPUs (AMD EPYC).", "r²SCAN+rVV10 single point (12 atoms, 96 k-points): 46 s on 4 vCPUs (AMD EPYC).", "Together these used 5.5 vCPU-minutes."]}}